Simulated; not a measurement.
{"formula": "Zr2CoAu", "space_group": "Amm2", "property": "electric field gradients and quadrupole couplings", "method": {"name": "r²SCAN", "program": "dft", "known_error": "These runs use the DFT code's usual PAW data, as the ground state did."}, "notes": ["The gradients are for atoms at rest. Vzz is the tensor's principal value of largest size. A coupling is the size of eQVzz/h, for the isotope's tabulated quadrupole moment Q (Stone, IAEA, INDC(NDS)-0833, 2021). A site's number counts its element's sites in the structure's order.", "Spin–orbit coupling is left out, which can move the gradients at and beside Au. In our tests it moved some heavy elements' by next to nothing, and Bi's in Bi₂Se₃ by over half.", "The gradients are those of the magnetic state, whose order, uneven filling of the orbitals or slight distortion can give a site a gradient or an asymmetry that the structure's symmetry forbids. Where it makes a site's atoms differ, the largest is given. An NQR line leaves out the hyperfine field of that order, which would split it.", "The remaining notes are on the crystal's structure and ground state.", "r²SCAN puts the magnetic metals Cr, Fe and Co too low in energy beside many of their compounds, so one that has been made can seem unstable, most of all where that element is among its competing phases.", "r²SCAN can give a metal moments that are too large, or that the real one lacks, and can choose the wrong order."], "caution": "Some of these results are doubtful; see the notes after them.", "structure": {"cell": {"a": 4.27, "b": 3.362, "c": 10.347}, "sites": [["Zr", "2a", 0, 0, 0], ["Zr", "2b", 0.5, 0, 0.2918], ["Co", "2a", 0, 0, 0.7438], ["Au", "2b", 0.5, 0, 0.5686]], "relaxed_in": "r²SCAN", "starting_structure": "a calculated one from the Alexandria database"}, "values": {"sites": {"Zr1": {"Vzz_1e21_V_per_m2": -2.04, "asymmetry": 0.71, "isotope": "91Zr", "quadrupole_coupling_size_MHz": 8.68, "highest_NQR_line_MHz": 2.41}, "Zr2": {"Vzz_1e21_V_per_m2": 0.51, "asymmetry": 0.93, "isotope": "91Zr", "quadrupole_coupling_size_MHz": 2.15, "highest_NQR_line_MHz": 0.575}, "Co": {"Vzz_1e21_V_per_m2": 4.86, "asymmetry": 0.86, "isotope": "59Co", "quadrupole_coupling_size_MHz": 49.4, "highest_NQR_line_MHz": 9.74}, "Au": {"Vzz_1e21_V_per_m2": 36.3, "asymmetry": 0.09, "Vzz_axis": "along b", "isotope": "197Au", "quadrupole_coupling_size_MHz": 480, "highest_NQR_line_MHz": 240}}}, "ground_state": {"method": "r²SCAN", "program": "dft", "energy_above_hull_meV_per_atom": 66, "magnetic_order": "antiferromagnetic"}, "notes_on_the_results": {"notes": ["By Löwdin's projections in the DFT code, Au's d orbitals hold 9.45 electrons, and dxy + dx²−y² − (dxz + dyz)/2 − dz² is −0.04, with z along the axis of Vzz. These counts move charge from anions to cations, so they compare only between sites with like neighbours, and to about 0.03 electron. A positive imbalance makes Vzz more positive, but uneven p orbitals, which aren't counted, often outweigh it.", "The gradient at Au is less sure than the known error says. Those of linear gold(I) were 11 to 38% too small, and those of square-planar gold(III) up to 1.9 mm/s off, most of all where the measured one is near zero.", "At Zr1, Zr2 and Co, a coarser mesh of k-points may change the gradient by up to a quarter, or by 0.04 × 10²¹ V/m² where it is small.", "Where the asymmetry is near 1, Vzz's sign and axis say little."]}, "run_times": {"this_property": ["r²SCAN single point with electric field gradients (8 atoms, 2,688 k-points, spin-polarised): 3.3 min on 16 vCPUs (Intel Xeon).", "r²SCAN single point with electric field gradients on a coarser k-mesh as a check (8 atoms, 1,280 k-points, spin-polarised): 4.5 min on 16 vCPUs (Intel Xeon).", "r²SCAN single point (8 atoms, 1,500 k-points, spin-polarised): 81 s on 16 vCPUs (AMD EPYC).", "Together these used 2.4 vCPU-hours."]}}